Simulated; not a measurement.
{"formula": "MgNi", "space_group": "P6_3/mmc", "property": "orbital make-up of the electronic states", "method": {"name": "r²SCAN, with Löwdin's projections of the states", "program": "our DFT code", "known_error": "In our tests on 61 crystals, our DFT code and VASP agreed within 0.05 eV on a centre and 1 point on a share nine times in ten, but another choice of orbitals often changes a share by 10 to 60% of itself, and typically moves a centre by 0.1 eV, or by 0.3 for an early metal's d and 0.7 for a metal's p."}, "notes": ["Our DFT code projects the states on free atoms' orbitals, made orthogonal by Löwdin's method, and our own script averages over energy, so counts and shares are approximate.", "A shell's centre is the mean energy of the middle 80% of its filled states, over all its element's atoms, and its marks are the means around their 10% and 90% points. Its count includes its share of the bonds, so a formally empty shell has one too.", "Energies are from the Fermi level, and states are counted down to −12 eV. A shell may have gaps between its marks, so its centre is a mean and needn't be a level. Weight in a distant band can pull a mark far out, and the centre too.", "Densities of states are of both spins, and are converged to about 5%, except beside narrow peaks and in dips. Those at the Fermi level are averaged over about 0.1 eV, so beside a steep edge they take in its tail."], "caution": "Some of these results are doubtful; see the notes after them.", "values": {"filled_shells": {"Ni 3d": {"electrons_per_atom": 9.0, "centre_eV": -1.58, "lower_mark_eV": -2.8, "upper_mark_eV": -0.5}}, "states_at_the_fermi_level_per_eV_per_atom": 0.64, "mean_states_per_eV_per_atom_in_ranges_from_the_fermi_level": {"−1.5 to 0 eV": 1.64, "−0.3 to 0 eV": 0.84, "0 to 0.3 eV": 0.51, "0 to 1.5 eV": 0.39}, "shares_at_the_fermi_level_percent": {"Ni 3d": 59, "the rest": 41}, "states_at_the_fermi_level_per_eV_per_atom_of_its_element": {"Ni 3d": 0.76}}, "structure": {"cell": {"a": 4.986, "c": 7.948}, "sites": [["Mg", "2a", 0, 0, 0], ["Mg", "4f", "1/3", "2/3", 0.0716], ["Ni", "6h", 0.8242, 0.6484, 0.25]], "relaxed_in": "r²SCAN", "starting_structure": "a calculated one from the Alexandria database"}, "ground_state": {"method": "r²SCAN", "program": "our DFT code", "energy_above_hull_meV_per_atom": 47, "magnetic_order": "none"}, "notes_on_the_results": {"notes": ["Within 1.5 eV of the Fermi level the density of states, per eV and atom and averaged over about 0.1 eV, is highest (2.61) at −0.60 eV. It stays above half of that from −0.83 to −0.48 eV. Within 1.5 eV of the Fermi level it is lowest (0.22) at the upper end of that range.", "The rest of the states lies in shells that aren't named, such as most elements' outer s, or in no orbital, as between the atoms. At the Fermi level it is so large that the named shells are a poor description. Most metals' empty p shells aren't projected on, so their neighbours' counts and shares take in part of that weight.", "The remaining notes are on the crystal's structure and ground state.", "Another structure of this formula, one built by analogy with a form of MgCo, in space group Fd-3m, lies 40 meV per atom below the crystal."]}, "run_times": {"this_property": ["Our DFT code, r²SCAN single point with density of states (12 atoms, 320 k-points, 2,025-point k-mesh for the density of states): 23 s on 16 vCPUs (Intel Xeon)."]}}